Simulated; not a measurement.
{"formula": "CdSc2S4", "space_group": "Fd-3m", "property": "relaxed structure and ground state", "method": {"name": "B3LYP", "program": "dft", "in_general": "The crystal is relaxed with density functional theory in a plane-wave PAW code, using B3LYP, a hybrid functional that was fitted to molecules, with a fifth of exact exchange, with spin. DFT starts from a learned potential's guess (PET-MAD or PET-OMat) where that lies near the starting structure, and from the starting structure too where the guess goes far. A few collinear magnetic orders are tried wherever a moment survives, and the relaxation keeps the starting symmetry unless such an order lowers it. All this is at 0 K, for perfectly ordered crystals, without zero-point energy, spin–orbit coupling, a Hubbard U or long-range dispersion forces. Here r²SCAN relaxes each crystal first and searches its magnetic orders. B3LYP then relaxes it again on a coarser k-mesh, and its energy is corrected to the usual mesh by the change that r²SCAN shows between the two. In HSE06, where we tested it, that leaves an error of about 2 meV per atom in an insulator, and up to 20 in a metal. Where both functionals give a crystal no moments and a gap of over 0.15 eV, and r²SCAN shows that the coarser mesh displaces its structure, that is corrected in the same way."}, "values": {"volume_Å3_per_atom": 23.12, "density_g_per_cm3": 3.39, "formation_energy_eV_per_atom": -1.855, "band_gap_eV": 2.34, "least_direct_gap_eV": 2.34, "magnetic_order": "none"}, "structure": {"origin_choice": 2, "cell": {"a": 10.899}, "sites": [["Cd", "8a", 0.125, 0.125, 0.125], ["Sc", "16d", 0.5, 0.5, 0.5], ["S", "32e", 0.2609, 0.2609, 0.2609]], "relaxed_in": "B3LYP", "starting_structure": "a calculated one from the Materials Project", "before_relaxation": {"space_group": "Fd-3m", "origin_choice": 2, "cell": {"a": 10.79}, "sites": [["Cd", "8a", 0.125, 0.125, 0.125], ["Sc", "16d", 0.5, 0.5, 0.5], ["S", "32e", 0.2603, 0.2603, 0.2603]]}}, "notes_on_the_results": {"notes": ["Relaxed CdSc₂S₄: space group Fd-3m, 14 atoms in the primitive cell, 23.12 Å³ per atom, 3.39 g/cm³", "Neighbours: Cd has 4 S at 2.57 Å [CdS₄ tetrahedron]. Sc has 6 S at 2.61 Å [ScS₆ octahedron, angles 85 to 95°]. S has 1 Cd at 2.57 Å and 3 Sc at 2.61 Å. The shortest Sc–Sc distance is 3.85 Å.", "Formation energy: −1.855 eV per atom, from hcp Cd (space group P6_3/mmc), hcp Sc (space group P6_3/mmc, ferromagnetic in the lowest state that our search found in B3LYP, unlike the real metal) and orthorhombic S₈ (space group Fddd).", "Magnetism: no moments.", "r²SCAN had relaxed the crystal to 22.33 Å³ per atom.", "Band gap (B3LYP): 2.34 eV, direct, at Γ. On this structure r²SCAN's gap is 1.39 eV, and direct."]}, "run_times": {"this_calculation": ["r²SCAN single point, 4 runs (14 atoms): from 6 s (16 k-points) to 9 s (5×5×5 k-mesh) on 4 vCPUs (AMD EPYC), summing to 32 s.", "r²SCAN relaxation (14 atoms, 3×3×3 k-mesh, 3 steps): 8 s on 4 vCPUs (AMD EPYC).", "B3LYP relaxation (14 atoms, 16 k-points, 5 steps): 63 s on 16 vCPUs (AMD EPYC).", "r²SCAN single point with band energies, 2 runs (14 atoms, 3×3×3 k-mesh): 8 s (bands at 2 k-points) and 9 s (bands at 20 k-points) on 4 vCPUs (AMD EPYC).", "B3LYP single point (14 atoms, 4×4×4 k-mesh): 31 s on 16 vCPUs (Intel Xeon).", "Together these used 29 vCPU-minutes."]}}